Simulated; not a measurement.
{"formula": "KTlSnSe2", "space_group": "C2/m", "property": "refractive index and optical absorption", "method": {"name": "r²SCAN+rVV10 by independent particles, moved to HSE06's gap, without excitons, local fields, phonons or spin–orbit coupling", "program": "dft", "known_error": "In our tests on 54 crystals with direct gaps over 1.2 eV, it missed the refractive index measured below the gap by 3% on average, while Abbe numbers were about a quarter too high, and absorption near the edge was often only half the measured."}, "notes": ["If p, d or f levels of Tl form a band edge, spin–orbit coupling mixes them, which can brighten a weak or forbidden transition, though not one that parity forbids, and can shrink the spread between polarisations.", "The onsets share the error of HSE06's gap. In our tests on 150 semiconductors to which it gave 1 to 4 eV, HSE06 missed the measured gap by 0.3 eV on average, and was up to about 1 eV too narrow in ionic ones.", "Coordinates of k are in the reciprocal axes of the conventional cell.", "The remaining notes are on the crystal's structure and ground state.", "Without spin–orbit coupling, a narrow gap in r²SCAN+rVV10 of a compound of Sb, Te, Hg or Tl can be too wide as well as too narrow."], "caution": "Some of these results are doubtful; see the notes after them.", "structure": {"cell": {"a": 15.845, "b": 4.15, "c": 11.903, "beta": 123.32}, "sites": [["K", "4i", 0.2219, 0, 0.1835], ["Tl", "4i", 0.1033, 0, 0.4677], ["Sn", "4i", 0.4537, 0, 0.1122], ["Se", "4i", 0.1176, 0, 0.8129], ["Se", "4i", 0.3578, 0, 0.6802]], "relaxed_in": "r²SCAN+rVV10", "starting_structure": "a calculated one from the Alexandria database"}, "values": {"refractive_index_at_long_wavelengths": 2.66, "electronic_permittivity": 7.08, "refractive_index_at_589_nm": 2.93, "refractive_index_at_589_nm_by_polarisation": {"at 7° from c": 2.88, "along b": 2.88, "nearly perpendicular to the bc plane": 3.07}, "birefringence_at_long_wavelengths": 0.185, "birefringence_at_589_nm": 0.195, "abbe_number": null, "onset_of_direct_absorption_at_1_per_μm_eV": 1.62, "onset_above_band_gap_eV": 0.24, "onset_of_direct_absorption_at_10_per_μm_eV": 2.58, "direct_absorption_at_589_nm_per_μm": 4.9, "efficiency_of_an_ideal_solar_cell_0.5_μm_thick_by_direct_absorption_percent": 24.5}, "ground_state": {"method": "r²SCAN+rVV10", "program": "dft", "energy_above_hull_meV_per_atom": 52, "magnetic_order": "none"}, "notes_on_the_results": {"notes": ["Every transition is moved up by 0.30 eV, which makes the least direct gap 1.60 eV, as in HSE06. The band gap in HSE06 is 1.37 eV, and without phonons nothing is absorbed between the two.", "The transition across r²SCAN+rVV10's least direct gap, at a point near k = (0.07, 0, 0.36), is weak: its Kane energy 2|p|²/m is 0.73 eV, as a mean over polarisations. The first transition at that point whose mean Kane energy is 1 eV or more lies 0.95 eV higher.", "Some polarisation reaches 1 per μm at 1.60 eV, and at 2.21 eV all of them do, a spread of 0.61 eV. The first polarisation lies at 6° from c and the last along b, 90° apart.", "Up to 9 eV, the mean ε₂, smoothed by 0.1 eV, has a peak of 12 at 4.5 eV.", "Light of 589 nm lies above the direct gap, so the index there is the real part of a complex one, which we haven't tested and which can change fast with the wavelength. The mean index rises by 0.2484 from 656 to 486 nm, for an Abbe number of 7.8, which doesn't count, since the crystal absorbs at or near those wavelengths.", "Sunlight (AM1.5G) offers 33.9 mA/cm² above the band gap of 1.37 eV, of which a film 500 nm thick on a mirror, with no reflection at its front, absorbs 24.9 by direct transitions. With only the radiative loss of a perfect absorber with that gap, a film's efficiency would be 24.5%.", "Spin–orbit coupling, which is left out, narrows the least direct gap by 0.05 eV, and may move the onsets by as much."]}, "run_times": {"this_property": ["HSE06 single point with band energies (10 atoms, 54 k-points, bands at 6 k-points): 24 s on 16 vCPUs (AMD EPYC).", "r²SCAN+rVV10 single point with independent-particle optics (10 atoms, 54 k-points, 125 bands, k·p interpolation between the k-points): 1.7 min on 4 vCPUs (Intel Xeon).", "r²SCAN+rVV10 single point with independent-particle optics (10 atoms, 54 k-points, 1 k-point for the optics, 17 empty bands): 61 s on 4 vCPUs (Intel Xeon).", "Together these used 17 vCPU-minutes."]}}